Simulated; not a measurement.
{"formula": "Ba2Mg3Si4", "space_group": "C2/m", "property": "shifts of the vibrations at Γ with pressure", "method": {"name": "harmonic modes at Γ, from force constants by perturbation theory in r²SCAN, in cells with 2% less and more volume, with the shape and atoms relaxed", "program": "The DFT code, with our own scripts for the modes and their slopes", "known_error": "In our only test on a metal, Sb, the slope was nearly twice the measured one, while in 14 insulators without moments, half of 62 measured slopes, all under 10 cm⁻¹ per GPa, were met within 0.4."}, "notes": ["A Grüneisen parameter is −d ln ν/d ln V, and a slope is that times the frequency over the bulk modulus, both at zero pressure and 0 K.", "In our tests, two codes' Grüneisen parameters differed by up to 0.15 for lines above 170 cm⁻¹, and mostly by up to 0.4 for those from 90 to 150, and none under 90 was compared. For a line near 90 cm⁻¹ that pressure softens fast, they were −5.9 and −4.4.", "In our tests on 20 non-magnetic metals in r²SCAN, 1.5 times the k-points along each axis changed the highest line's Grüneisen parameter by 3% or less in 18, and by 10 and 14% in the other two.", "The cell's angles change too, so the axes' changes needn't add up to the volume's.", "The k-points can move a metal's low modes far: in our tests a denser mesh raised one by half in one metal, and made a large imaginary one real in another."], "caution": "Some of these results are doubtful; see the notes after them.", "values": {"highest_mode_slope_cm-1_per_GPa": 10.5, "highest_mode_gruneisen_parameter": 1.41, "least_gruneisen_parameter_of_modes_from_50_cm-1": 0.81, "modes": [{"frequency_cm-1": 59, "symmetry": "Ag", "allowed_in": "Raman", "gruneisen_parameter": 1.0, "slope_cm-1_per_GPa": 1.1, "kinetic_energy_and_motion": "Ba 76%"}, {"frequency_cm-1": 62, "symmetry": "Bu", "allowed_in": "infrared", "gruneisen_parameter": 1.2, "slope_cm-1_per_GPa": 1.4, "kinetic_energy_and_motion": "Ba 82%"}, {"frequency_cm-1": 65, "symmetry": "Bg", "allowed_in": "Raman", "gruneisen_parameter": 2.0, "slope_cm-1_per_GPa": 2.4, "kinetic_energy_and_motion": "Ba 73%, Si 18%"}, {"frequency_cm-1": 65, "symmetry": "Au", "allowed_in": "infrared", "gruneisen_parameter": 1.7, "slope_cm-1_per_GPa": 2.1, "kinetic_energy_and_motion": "Ba 80%"}, {"frequency_cm-1": 83, "symmetry": "Ag", "allowed_in": "Raman", "gruneisen_parameter": 1.3, "slope_cm-1_per_GPa": 2.0, "kinetic_energy_and_motion": "Ba 90%"}, {"frequency_cm-1": 88, "symmetry": "Bg", "allowed_in": "Raman", "gruneisen_parameter": 1.8, "slope_cm-1_per_GPa": 3.0, "kinetic_energy_and_motion": "Ba 96%"}, {"frequency_cm-1": 89, "symmetry": "Bu", "allowed_in": "infrared", "gruneisen_parameter": 1.6, "slope_cm-1_per_GPa": 2.8, "kinetic_energy_and_motion": "Ba 97%"}, {"frequency_cm-1": 90, "symmetry": "Ag", "allowed_in": "Raman", "gruneisen_parameter": 1.7, "slope_cm-1_per_GPa": 2.9, "kinetic_energy_and_motion": "Ba 95%"}, {"frequency_cm-1": 95, "symmetry": "Ag", "allowed_in": "Raman", "gruneisen_parameter": 1.5, "slope_cm-1_per_GPa": 2.7, "kinetic_energy_and_motion": "Ba 96%"}, {"frequency_cm-1": 115, "symmetry": "Au", "allowed_in": "infrared", "gruneisen_parameter": 2.3, "slope_cm-1_per_GPa": 4.9, "kinetic_energy_and_motion": "Si 77%, Mg 16%; bends Si₆ groups"}, {"frequency_cm-1": 123, "symmetry": "Bg", "allowed_in": "Raman", "gruneisen_parameter": 1.6, "slope_cm-1_per_GPa": 3.6, "kinetic_energy_and_motion": "Si 73%, Mg 23%"}, {"frequency_cm-1": 126, "symmetry": "Bu", "allowed_in": "infrared", "gruneisen_parameter": 1.4, "slope_cm-1_per_GPa": 3.2, "kinetic_energy_and_motion": "Si 44%, Ba 35%, Mg 20%"}, {"frequency_cm-1": 128, "symmetry": "Bg", "allowed_in": "Raman", "gruneisen_parameter": 1.8, "slope_cm-1_per_GPa": 4.3, "kinetic_energy_and_motion": "Si 48%, Ba 26%, Mg 26%"}, {"frequency_cm-1": 131, "symmetry": "Au", "allowed_in": "infrared", "gruneisen_parameter": 1.9, "slope_cm-1_per_GPa": 4.5, "kinetic_energy_and_motion": "Si 45%, Ba 31%, Mg 24%"}, {"frequency_cm-1": 132, "symmetry": "Bu", "allowed_in": "infrared", "gruneisen_parameter": 1.5, "slope_cm-1_per_GPa": 3.8, "kinetic_energy_and_motion": "Si 37%, Ba 36%, Mg 28%"}, {"frequency_cm-1": 136, "symmetry": "Ag", "allowed_in": "Raman", "gruneisen_parameter": 1.2, "slope_cm-1_per_GPa": 3.1, "kinetic_energy_and_motion": "Si 53%, Ba 27%, Mg 19%"}, {"frequency_cm-1": 137, "symmetry": "Au", "allowed_in": "infrared", "gruneisen_parameter": 1.5, "slope_cm-1_per_GPa": 3.8, "kinetic_energy_and_motion": "Si 47%, Mg 34%, Ba 18%"}, {"frequency_cm-1": 143, "symmetry": "Bu", "allowed_in": "infrared", "gruneisen_parameter": 1.0, "slope_cm-1_per_GPa": 2.7, "kinetic_energy_and_motion": "Si 58%, Mg 26%, Ba 16%"}, {"frequency_cm-1": 149, "symmetry": "Bg", "allowed_in": "Raman", "gruneisen_parameter": 1.1, "slope_cm-1_per_GPa": 3.1, "kinetic_energy_and_motion": "Si 69%, Mg 30%"}, {"frequency_cm-1": 153, "symmetry": "Ag", "allowed_in": "Raman", "gruneisen_parameter": 1.4, "slope_cm-1_per_GPa": 3.9, "kinetic_energy_and_motion": "Mg 60%, Si 38%"}, {"frequency_cm-1": 156, "symmetry": "Bg", "allowed_in": "Raman", "gruneisen_parameter": 1.1, "slope_cm-1_per_GPa": 3.2, "kinetic_energy_and_motion": "Si 74%, Mg 26%"}, {"frequency_cm-1": 157, "symmetry": "Au", "allowed_in": "infrared", "gruneisen_parameter": 1.4, "slope_cm-1_per_GPa": 4.2, "kinetic_energy_and_motion": "Si 76%, Mg 21%; bends Si₆ groups"}, {"frequency_cm-1": 167, "symmetry": "Bu", "allowed_in": "infrared", "gruneisen_parameter": 1.2, "slope_cm-1_per_GPa": 3.9, "kinetic_energy_and_motion": "Si 62%, Mg 34%"}, {"frequency_cm-1": 174, "symmetry": "Ag", "allowed_in": "Raman", "gruneisen_parameter": 0.81, "slope_cm-1_per_GPa": 2.7, "kinetic_energy_and_motion": "Si 63%, Mg 37%"}, {"frequency_cm-1": 188, "symmetry": "Bu", "allowed_in": "infrared", "gruneisen_parameter": 1.54, "slope_cm-1_per_GPa": 5.5, "kinetic_energy_and_motion": "Mg 61%, Si 35%"}, {"frequency_cm-1": 190, "symmetry": "Bu", "allowed_in": "infrared", "gruneisen_parameter": 1.13, "slope_cm-1_per_GPa": 4.0, "kinetic_energy_and_motion": "Si 74%, Mg 22%"}, {"frequency_cm-1": 197, "symmetry": "Ag", "allowed_in": "Raman", "gruneisen_parameter": 1.04, "slope_cm-1_per_GPa": 3.9, "kinetic_energy_and_motion": "Mg 78%, Si 18%"}, {"frequency_cm-1": 202, "symmetry": "Bu", "allowed_in": "infrared", "gruneisen_parameter": 0.92, "slope_cm-1_per_GPa": 3.5, "kinetic_energy_and_motion": "Mg 52%, Si 47%"}, {"frequency_cm-1": 213, "symmetry": "Ag", "allowed_in": "Raman", "gruneisen_parameter": 1.13, "slope_cm-1_per_GPa": 4.6, "kinetic_energy_and_motion": "Mg 73%, Si 27%"}, {"frequency_cm-1": 216, "symmetry": "Ag", "allowed_in": "Raman", "gruneisen_parameter": 1.1, "slope_cm-1_per_GPa": 4.5, "kinetic_energy_and_motion": "Mg 73%, Si 24%"}, {"frequency_cm-1": 217, "symmetry": "Bu", "allowed_in": "infrared", "gruneisen_parameter": 1.43, "slope_cm-1_per_GPa": 5.8, "kinetic_energy_and_motion": "Mg 88%; stretches Mg–Si"}, {"frequency_cm-1": 238, "symmetry": "Ag", "allowed_in": "Raman", "gruneisen_parameter": 1.19, "slope_cm-1_per_GPa": 5.3, "kinetic_energy_and_motion": "Mg 65%, Si 32%"}, {"frequency_cm-1": 250, "symmetry": "Au", "allowed_in": "infrared", "gruneisen_parameter": 2.01, "slope_cm-1_per_GPa": 9.5, "kinetic_energy_and_motion": "Mg 63%, Si 37%; stretches Mg–Si"}, {"frequency_cm-1": 255, "symmetry": "Bu", "allowed_in": "infrared", "gruneisen_parameter": 1.55, "slope_cm-1_per_GPa": 7.4, "kinetic_energy_and_motion": "Si 56%, Mg 44%; stretches Mg–Si"}, {"frequency_cm-1": 257, "symmetry": "Ag", "allowed_in": "Raman", "gruneisen_parameter": 1.48, "slope_cm-1_per_GPa": 7.2, "kinetic_energy_and_motion": "Si 58%, Mg 41%; stretches Mg–Si"}, {"frequency_cm-1": 263, "symmetry": "Bg", "allowed_in": "Raman", "gruneisen_parameter": 1.8, "slope_cm-1_per_GPa": 8.9, "kinetic_energy_and_motion": "Mg 53%, Si 47%; stretches Mg–Si"}, {"frequency_cm-1": 267, "symmetry": "Au", "allowed_in": "infrared", "gruneisen_parameter": 1.66, "slope_cm-1_per_GPa": 8.4, "kinetic_energy_and_motion": "Mg 53%, Si 47%; stretches Mg–Si"}, {"frequency_cm-1": 268, "symmetry": "Bu", "allowed_in": "infrared", "gruneisen_parameter": 1.53, "slope_cm-1_per_GPa": 7.7, "kinetic_energy_and_motion": "Si 52%, Mg 48%; stretches Mg–Si"}, {"frequency_cm-1": 272, "symmetry": "Ag", "allowed_in": "Raman", "gruneisen_parameter": 1.64, "slope_cm-1_per_GPa": 8.4, "kinetic_energy_and_motion": "Mg 55%, Si 44%; stretches Mg–Si"}, {"frequency_cm-1": 278, "symmetry": "Bu", "allowed_in": "infrared", "gruneisen_parameter": 1.42, "slope_cm-1_per_GPa": 7.4, "kinetic_energy_and_motion": "Mg 60%, Si 39%; stretches Mg–Si"}, {"frequency_cm-1": 278, "symmetry": "Bg", "allowed_in": "Raman", "gruneisen_parameter": 1.53, "slope_cm-1_per_GPa": 8.0, "kinetic_energy_and_motion": "Mg 61%, Si 39%; stretches Mg–Si"}, {"frequency_cm-1": 282, "symmetry": "Au", "allowed_in": "infrared", "gruneisen_parameter": 1.64, "slope_cm-1_per_GPa": 8.7, "kinetic_energy_and_motion": "Mg 66%, Si 34%; stretches Mg–Si"}, {"frequency_cm-1": 286, "symmetry": "Bg", "allowed_in": "Raman", "gruneisen_parameter": 1.61, "slope_cm-1_per_GPa": 8.7, "kinetic_energy_and_motion": "Mg 70%, Si 30%; stretches Mg–Si"}, {"frequency_cm-1": 290, "symmetry": "Ag", "allowed_in": "Raman", "gruneisen_parameter": 1.48, "slope_cm-1_per_GPa": 8.1, "kinetic_energy_and_motion": "Si 54%, Mg 46%; stretches Mg–Si"}, {"frequency_cm-1": 296, "symmetry": "Bu", "allowed_in": "infrared", "gruneisen_parameter": 1.23, "slope_cm-1_per_GPa": 6.8, "kinetic_energy_and_motion": "Mg 58%, Si 40%; stretches Mg–Si"}, {"frequency_cm-1": 307, "symmetry": "Ag", "allowed_in": "Raman", "gruneisen_parameter": 1.23, "slope_cm-1_per_GPa": 7.1, "kinetic_energy_and_motion": "Si 78%, Mg 21%; stretches Si–Si symmetrically"}, {"frequency_cm-1": 331, "symmetry": "Ag", "allowed_in": "Raman", "gruneisen_parameter": 2.02, "slope_cm-1_per_GPa": 12.6, "kinetic_energy_and_motion": "Si 94%; stretches Si–Si"}, {"frequency_cm-1": 334, "symmetry": "Bu", "allowed_in": "infrared", "gruneisen_parameter": 1.39, "slope_cm-1_per_GPa": 8.8, "kinetic_energy_and_motion": "Si 84%, Mg 16%; stretches Si–Si"}, {"frequency_cm-1": 360, "symmetry": "Ag", "allowed_in": "Raman", "gruneisen_parameter": 1.58, "slope_cm-1_per_GPa": 10.8, "kinetic_energy_and_motion": "Si 97%; stretches Si–Si"}, {"frequency_cm-1": 374, "symmetry": "Bu", "allowed_in": "infrared", "gruneisen_parameter": 1.62, "slope_cm-1_per_GPa": 11.4, "kinetic_energy_and_motion": "Si 99%; stretches Si–Si"}, {"frequency_cm-1": 397, "symmetry": "Ag", "allowed_in": "Raman", "gruneisen_parameter": 1.41, "slope_cm-1_per_GPa": 10.5, "kinetic_energy_and_motion": "Si 99%; stretches Si–Si antisymmetrically"}], "bulk_modulus_GPa": 53, "percent_change_of_axes_for_1_percent_of_volume": {"a": 0.37, "b": 0.33, "c": 0.3}}, "structure": {"cell": {"a": 12.092, "b": 4.627, "c": 15.677, "beta": 94.86}, "sites": [["Ba", "4i", 0.0595, 0, 0.3654], ["Ba", "4i", 0.1585, 0, 0.0898], ["Mg", "4i", 0.1042, 0, 0.8448], ["Mg", "4i", 0.2192, 0, 0.5688], ["Mg", "4i", 0.3388, 0, 0.2948], ["Si", "4i", 0.2787, 0, 0.7455], ["Si", "4i", 0.401, 0, 0.4702], ["Si", "4i", 0.4407, 0, 0.0576], ["Si", "4i", 0.4754, 0, 0.7954]], "relaxed_in": "r²SCAN", "starting_structure": "a calculated one from the Materials Project"}, "ground_state": {"method": "r²SCAN", "program": "dft", "energy_above_hull_meV_per_atom": 0, "magnetic_order": "none"}, "notes_on_the_results": {"notes": ["If it's really a metal, free electrons largely hide the infrared lines.", "A separate calculation of its harmonic spectrum, by frozen waves, found no imaginary mode at its own wavevectors."]}, "run_times": {"this_property": ["r²SCAN relaxation in a fixed cell, 7 runs (18 atoms, 240 k-points): from 21 s (3 steps) to 68 s (4 steps) on 16 vCPUs, summing to 6.1 min.", "r²SCAN DFPT Γ-point phonons with their ground state, 3 runs (18 atoms, 240 k-points): 54 to 81 min each on 16 vCPUs (Intel Xeon), summing to 3.5 h.", "Together these used 58 vCPU-hours."]}}